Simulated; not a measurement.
{"formula": "Ag3AsO4", "space_group": "P-43n", "property": "second-order optical susceptibility", "method": {"name": "r²SCAN perturbation theory to third order, for the electrons at low frequency with the ions held", "program": "The DFT code, with our own scripts for the figures over directions", "known_error": "The error of these figures isn't known, since our tests against measurement counted no such run."}, "notes": ["The response has local fields but no excitons, and keeps r²SCAN's own gap, which is about 0.1 eV on its k-mesh, though a mesh can miss the band edges.", "A direction in square brackets is a lattice vector's.", "The remaining notes are on the crystal's structure and ground state.", "A real form can lie above another if it is made at high pressure or temperature. DFT can also misrank two forms, as r²SCAN puts rutile above anatase, and hcp Co above bcc.", "r²SCAN puts Cu's and Ag's filled d levels too high, so such a compound's gap is typically 0.8 to 1.5 eV too narrow, and can close."], "caution": "Some of these results are doubtful; see the notes after them.", "values": {"powder_d_pm_per_V": null, "largest_d_with_pump_and_harmonic_polarised_alike_pm_per_V": null}, "structure": {"cell": {"a": 6.139}, "sites": [["Ag", "6c", 0.25, 0.5, 0], ["As", "2a", 0, 0, 0], ["O", "8e", 0.1601, 0.1601, 0.1601]], "relaxed_in": "r²SCAN", "starting_structure": "a calculated one from the Materials Project"}, "ground_state": {"method": "r²SCAN", "program": "dft", "energy_above_hull_meV_per_atom": 9, "magnetic_order": "none"}, "notes_on_the_results": {"notes": ["This run failed a check, so its figures are only in these notes, as calculated, and aren't given as values. In r²SCAN the gap is only 0.09 eV, which is too small for us to rely on a response of third order. In r²SCAN the least direct gap is only 0.22 eV, which is too small for us to rely on a response of third order. The program's own bound on the numerical error of its third-order response, in r²SCAN, stayed over a quarter of the largest entry on the meshes that were tried.", "d = χ⁽²⁾/2 in pm/V, with x, y and z along a, b and c: d₁₄ = −303, and symmetry gives the rest.", "Kurtz and Perry's root mean square over orientations, as for a powder, is 256 pm/V. With the pump and its harmonic polarised alike, d reaches 350 pm/V, along [111].", "The electrons' refractive index at low frequency is 2.288. Miller's ratio, the powder's d over the cube of the mean susceptibility of 4.23, is 3.375 pm/V.", "The k-points, the basis and the real-space grids leave an error of up to about 100% of the largest entry of χ⁽²⁾. That is the program's own bound, whose part from the k-points was 2 to 25 times the true error in our tests.", "A vibration at Γ is imaginary, at 29i cm⁻¹, so in r²SCAN the crystal would distort, unless zero-point motion or heat holds it. The values are for the structure as it stands.", "The remaining notes are on the crystal's structure and ground state.", "The crystal lies 9 meV per atom above another structure of this formula, one built by analogy with a form of Ag₃VO₄, in space group C2/c."]}, "run_times": {"this_property": ["r²SCAN DFPT Raman tensors and χ⁽²⁾ with their ground state, 2 runs (16 atoms, 10×10×10 k-mesh for the field's response in a reduced basis): 10 min (5×5×5 k-mesh) and 11 min (4×4×4 k-mesh) on 16 vCPUs (AMD EPYC)."]}}